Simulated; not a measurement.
{"formula": "CaMgSi2O6", "space_group": "C2/c", "property": "Seebeck coefficient against doping and temperature", "of": {"carriers": "holes"}, "method": {"name": "Boltzmann equation at a constant relaxation time, on HSE06's bands with spin–orbit coupling, as our own script fitted them to its levels and r²SCAN's", "program": "The DFT code and BoltzTraP2 26.3.1"}, "notes": ["BoltzTraP2 interpolated the bands from 212 k-points that symmetry leaves distinct, and misses further points near the edges by about 2 meV.", "Each mass is that of one parabolic band with as many holes and the same conductivity or Seebeck coefficient.", "The values without an axis are for grains of all orientations side by side. In so low a symmetry the axes are the conductivity's principal ones, which are found anew at each doping and temperature.", "While one sign of carrier conducts, the coefficient depends on how the relaxation time changes with energy, and not on its length. The second set of values has scattering in proportion to the density of states, which in doped crystals missed measurements by more, nearly always falling short, and sometimes had the wrong sign.", "Doping only moves the Fermi level in the static crystal's bands, which is crude at 10²¹ per cm³. Phonon drag and polarons are left out, and whether the crystal can be so doped or so heated isn't calculated.", "The remaining notes are on the crystal's structure and ground state.", "The gap in r²SCAN is typically 20 to 30% too narrow, by our tests."], "caution": "Some of these results are doubtful; see the notes after them.", "structure": {"cell": {"a": 9.759, "b": 8.907, "c": 5.26, "beta": 105.98}, "sites": [["Ca", "4e", 0, 0.1993, 0.25], ["Mg", "4e", 0, 0.5913, 0.25], ["Si", "8f", 0.2136, 0.0935, 0.7691], ["O", "8f", 0.1157, 0.4123, 0.1425], ["O", "8f", 0.1382, 0.2505, 0.6798], ["O", "8f", 0.1494, 0.0174, 0.0028]], "relaxed_in": "r²SCAN", "starting_structure": "a measured one from the Crystallography Open Database"}, "values": {"net_doping_per_cm3": [1e+18, 1e+19, 1e+20, 1e+21], "seebeck_coefficient_microvolt_per_K": {"300 K": [706, 508, 312, 134], "600 K": [787, 589, 391, 198], "900 K": [829, 630, 432, 236]}, "seebeck_coefficient_with_scattering_by_density_of_states_microvolt_per_K": {"300 K": [639, 441, 247, 80], "600 K": [735, 536, 339, 151], "900 K": [788, 590, 392, 199]}, "seebeck_coefficient_by_axis_microvolt_per_K": {"best conducting": {"300 K": [702, 504, 308, 131], "600 K": [782, 583, 385, 192], "900 K": [819, 620, 422, 225]}, "second": {"300 K": [717, 519, 323, 147], "600 K": [806, 608, 410, 218], "900 K": [852, 654, 456, 261]}, "third": {"300 K": [719, 521, 323, 131], "600 K": [796, 597, 400, 207], "900 K": [850, 651, 453, 259]}}, "conductivity_over_relaxation_time_1e18_per_ohm_m_s": {"300 K": [0.0079, 0.079, 0.77, 6.7], "600 K": [0.0055, 0.055, 0.54, 4.9], "900 K": [0.0041, 0.041, 0.41, 3.8]}, "conductivity_over_relaxation_time_by_axis_1e18_per_ohm_m_s": {"best conducting": {"300 K": [0.018, 0.18, 1.7, 15], "600 K": [0.012, 0.12, 1.2, 11], "900 K": [0.0087, 0.087, 0.86, 8.0]}, "second": {"300 K": [0.0037, 0.037, 0.37, 3.3], "600 K": [0.0029, 0.029, 0.29, 2.7], "900 K": [0.0024, 0.024, 0.24, 2.3]}, "third": {"300 K": [0.0022, 0.022, 0.22, 2.0], "600 K": [0.0016, 0.016, 0.16, 1.5], "900 K": [0.0013, 0.013, 0.13, 1.2]}}, "fermi_level_below_the_valence_band_top_eV": {"300 K": [-0.15, -0.09, -0.03, 0.05], "600 K": [-0.36, -0.25, -0.13, 0.01], "900 K": [-0.6, -0.42, -0.24, -0.05]}, "conductivity_mass_in_electron_masses": {"300 K": [3.6, 3.6, 3.6, 4.2], "600 K": [5.1, 5.2, 5.2, 5.7], "900 K": [6.8, 6.8, 6.9, 7.3]}, "seebeck_mass_in_electron_masses": {"300 K": [5.2, 5.2, 5.2, 5.2], "600 K": [4.9, 4.9, 4.9, 4.7], "900 K": [4.5, 4.5, 4.5, 4.3]}, "highest_power_factor_over_relaxation_time_1e10_W_per_m_K2_s": {"300 K": 12, "600 K": 19, "900 K": 21}, "doping_at_that_power_factor_per_cm3": {"300 K": 7e+20, "600 K": 1e+21, "900 K": 1e+21}, "seebeck_coefficient_at_that_power_factor_microvolt_per_K": {"300 K": 161, "600 K": 198, "900 K": 236}, "gap_of_these_bands_eV": 7.01}, "ground_state": {"method": "r²SCAN", "program": "dft", "energy_above_hull_meV_per_atom": 0, "magnetic_order": "none"}, "notes_on_the_results": {"notes": ["The bands are r²SCAN's, corrected by a fit to HSE06's own levels at 38 k-points. Near the edges the fit misses a point that is left out of it by about 1 meV, on average.", "The bands have a gap of 7.01 eV, against a gap of 5.96 eV in r²SCAN with spin–orbit coupling.", "Within 0.3 eV of their top, the valence bands have maxima at Γ (one valley), at the zone-boundary point k = (0, 0, 0.5) (one valley, 0.20 eV lower) and at a point near k = (0.3, 0.67, −0.07) (4 valleys, 0.29 eV lower). Here k is in the reciprocal axes of the conventional cell. Valleys with a barrier of under 15 meV between them count as one.", "The highest power factor is sought among the dopings of 10¹⁷ to 10²¹ per cm³ that give the coefficient the carriers' own sign, and leave the Fermi level within 0.5 eV of the gap. At 600 and 900 K it is still rising at one of those limits.", "The remaining notes are on the crystal's structure and ground state.", "Learned potentials relaxed some other structures of this formula and put them higher, and DFT didn't calculate them, so one may still be lower."], "on_the_method": {"known_error": "In our only tests with gaps over 1 eV in r²SCAN, on three oxides and TiCoSb, whose gaps reach 2.2 eV, it fell short of all 14 measured coefficients, typically by a third."}}, "run_times": {"this_property": ["r²SCAN+SOC single point with band energies, 6 runs (20 atoms, 45 k-points): from 12 s (bands at 12 k-points) to 30 s (bands at 65 k-points) on 16 vCPUs (AMD EPYC), summing to 2.1 min.", "Gaussian-process model of a hybrid's correction to the bands, 3 runs: 2 s each on 4 vCPUs (Intel Xeon), summing to 6 s.", "HSE06+SOC single point with band energies, 2 runs (20 atoms, 18 k-points, light settings): 2.9 min (bands at 18 k-points) and 3.5 min (bands at 12 k-points) on 16 vCPUs (AMD EPYC).", "BoltzTraP2, band interpolation and Boltzmann transport (20 atoms, 11 bands, 212 irreducible k-points): 5 s on 4 vCPUs (Intel Xeon).", "BoltzTraP2, band interpolation and search for valleys (20 atoms, 11 bands, 212 irreducible k-points): 2 s on 4 vCPUs (Intel Xeon).", "Together these used 2.3 vCPU-hours."]}}